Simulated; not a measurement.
{"formula": "YCo2B2C", "space_group": "I4/mmm", "property": "Bader charges", "method": {"name": "r²SCAN, with Bader's analysis of the density", "program": "our DFT code", "known_error": "In our tests on over 100 crystals, our DFT code's and VASP's mean charges of an element differed by 0.01 e in the median, and by about 0.3 e at most, in perchlorates, where our DFT code's match a calculation with all the electrons."}, "notes": ["A Bader charge is not an oxidation state: in a salt it's usually smaller, and in an alloy it also counts how the atoms share the space.", "Our own script averages the atoms' charges, and gives any maximum of the density on a bond between two like atoms of a non-metal or metalloid to those atoms.", "Electrons between the atoms, as in an electride, count as an atom's unless the density has a maximum there.", "The remaining notes are on the crystal's structure and ground state.", "r²SCAN puts the magnetic metals Cr, Fe and Co too low in energy beside many of their compounds, so one that has been made can seem unstable, most of all where that element is among its competing phases.", "r²SCAN can give a metal moments that are too large, or that the real one lacks, and can choose the wrong order."], "structure": {"cell": {"a": 3.494, "c": 10.543}, "sites": [["Y", "2a", 0, 0, 0], ["Co", "4d", 0, 0.5, 0.25], ["B", "4e", 0, 0, 0.3575], ["C", "2b", 0, 0, 0.5]], "relaxed_in": "r²SCAN", "starting_structure": "a calculated one from the Materials Project"}, "values": {"mean_charges_e": {"Y": 1.86, "Co": -0.04, "B": 0.35, "C": -2.49}, "mean_basin_volumes_Å3": {"Y": 13.0, "Co": 11.8, "B": 6.9, "C": 14.0}}, "ground_state": {"method": "r²SCAN", "program": "our DFT code", "energy_above_hull_meV_per_atom": 31, "magnetic_order": "antiferromagnetic"}, "run_times": {"this_property": ["Our DFT code, r²SCAN single point with Bader charges (12 atoms, 726 k-points, spin-polarised): 43 s on 16 vCPUs (AMD EPYC)."]}}